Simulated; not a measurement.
{"formula": "SnS", "space_group": "Cmc2_1", "property": "one free layer's structure and bands, and the energy to peel it off the crystal", "method": {"name": "r²SCAN+rVV10, with HSE06 for the gap that is marked so", "program": "dft", "known_error": "In our tests its exfoliation energies lay within the wide scatter of measurements for three crystals and 35% under the one measurement for a fourth, the gaps of 11 monolayers were on average a fifth narrower than tunnelling spectra give on a substrate (which itself narrows them), and the ionisation energies of three dichalcogenides were within 0.15 eV of the usual values on a substrate, so that with the narrow gaps their affinities came out 0.4 to 0.6 eV too large, while wide-gap BN's ionisation energy was 1.5 eV too small. Those tests were all without HSE06."}, "notes": ["X lies along the layer's a, and Y along its b.", "The layer's other figures leave out spin–orbit coupling.", "The layer was relaxed with about 14 Å of vacuum between its images, keeping its symmetry, and wasn't tested for distortions or unstable vibrations. Its cell is converged to about 0.3% by its stress, with any steps made between relaxations in fixed cells.", "The space group and the ground state are the bulk crystal's, as are the sizes of the errors in the later notes, though their warnings about the method hold for the layer too.", "The remaining notes are on the crystal's structure and ground state.", "A real form can lie above another if it is made at high pressure or temperature. DFT can also misrank two forms, as r²SCAN puts rutile above anatase, and hcp Co above bcc."], "caution": "Some of these results are doubtful; see the notes after them.", "values": {"exfoliation_energy_meV_per_Å2": 30.4, "exfoliation_energy_meV_per_atom": 131, "layer_band_gap_eV": 1.86, "layer_gap_is_direct": null, "layer_least_direct_gap_eV": 1.94, "layer_least_direct_gap_at": "Γ", "layer_band_gap_hse06_eV": 2.21, "layer_band_gap_with_spin_orbit_eV": 1.78, "layer_ionisation_energy_eV": 4.95, "layer_electron_affinity_eV": 3.09, "layer_magnetic_order": "none", "layer_thickness_between_outermost_nuclei_Å": 2.96, "layer_strain_when_freed_percent": {"least": -0.4, "greatest": 0.5}, "layer_spacing_in_the_crystal_Å": 5.74, "shortest_contact_between_layers_Å": 3.52}, "structure": {"free_layer": {"layer_group_in_its_standard_setting": "pm2_1n", "cell": {"a": 3.959, "b": 4.351, "gamma": 90.0}, "columns": ["element", "x", "y", "height_Å"], "atoms": [["Sn", 0.5, 0.5503, -1.478], ["Sn", 0.0, 0.0503, 1.478], ["S", 0.0, 0.9497, -1.053], ["S", 0.5, 0.4497, 1.053]], "relaxed_in": "r²SCAN+rVV10"}, "bulk_crystal": {"cell": {"a": 3.977, "b": 11.472, "c": 4.328}, "sites": [["Sn", "4a", 0, 0.1212, 0], ["S", "4a", 0, 0.3451, 0.103]], "relaxed_in": "r²SCAN+rVV10", "starting_structure": "a calculated one from the Alexandria database"}}, "ground_state": {"method": "r²SCAN+rVV10", "program": "dft", "energy_above_hull_meV_per_atom": 7, "magnetic_order": "none"}, "notes_on_the_results": {"notes": ["The layer's gap comes out indirect, with its valence top at Γ and its conduction bottom at a point 0.8 of the way from Γ to X, but by under 0.1 eV, too little for the method to settle.", "In HSE06, by the DFT code, at the same positions and without spin–orbit coupling, the layer's gap is 2.21 eV, indirect by 0.13 eV. The crystal's gap in HSE06 is 1.40 eV.", "In the DFT code's r²SCAN+rVV10, the layer's gap is 1.78 eV with spin–orbit coupling and 1.87 eV without.", "The shortest contact between the crystal's layers is Sn–Sn, which may be partly a chemical bond, unlike those in the van der Waals crystals of our tests.", "The remaining notes are on the crystal's structure and ground state.", "The crystal lies 7 meV per atom above another structure of this formula, a measured one (COD 8104281) in space group Pnma.", "At its size, the gap in r²SCAN+rVV10 is typically 20 to 40% too narrow, by our tests, and can be under half the real one."]}, "run_times": {"this_property": ["r²SCAN+rVV10 single point, 9 runs (4 atoms): from 8 s (180 k-points) to 13 s (36 k-points, cell with vacuum) on 4 vCPUs (AMD EPYC), summing to 84 s.", "r²SCAN+rVV10 relaxation in a fixed cell, 4 runs (4 atoms, 36 k-points, cell with vacuum): from 14 s to 16 s (both of those: 4 steps) on 4 vCPUs (AMD EPYC), summing to 60 s.", "r²SCAN+rVV10 single point with band energies, 6 runs (4 atoms, cell with vacuum): from 8 s (36 k-points, bands at 11 k-points) to 21 s (36 k-points, bands at 60 k-points) on 4 vCPUs (AMD EPYC), summing to 74 s.", "HSE06 single point with band energies, 2 runs (4 atoms): 22 s (36 k-points, bands at 6 k-points) and 24 s (300 k-points, bands at 9 k-points) on 16 vCPUs (AMD EPYC).", "r²SCAN+rVV10+SOC single point with band energies (4 atoms, 24 k-points, bands at 15 k-points, cell with vacuum): 20 s on 4 vCPUs (AMD EPYC).", "Together these used 28 vCPU-minutes."]}}